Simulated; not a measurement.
{"film": "amorphous Ga–Zn oxide (Ga:Zn = 1:2)", "defect": "an oxygen vacancy", "method": "Plane-wave PAW DFT in VASP 6.6.1, with the potentials In_d, Ga_d_GW, Zn, O and H, at 450 eV, in a periodic amorphous cell of about 72 metal atoms, made self-consistent at the one k-point (¼, ¼, ¼). Each run begins with a rough one in PBEsol, which in a charged cell gives a BRMIX warning, as it starts from neutral atoms. Every run is a single point at a structure that r²SCAN relaxed in our DFT code, in a cell that a learned potential had quenched. A defect's structure is a minimum from a search about one site. It needn't be the lowest there, nor its charge the stable one. The cell has one defect for about 100 O, and a uniform background cancels any charge. Its O are matched to the perfect film's by the least movement, which also names any vacant site, and a distance from the defect is from the nearest of that site and its H. r²SCAN and LAK are meta-GGAs, and HSE06 is a screened hybrid. A quadrupole coupling, as NMR sees it, is C_Q = eQV_zz/h, where V_zz is the largest principal value in size of the electric field gradient at the nucleus, with the atoms at rest and no spin. η is that tensor's asymmetry, from 0 to 1, and near 1 the sign of C_Q means little. Q is 2.85783 for ²H, −25.58 for ¹⁷O, 772 for ¹¹⁵In, 107 for ⁷¹Ga and 122 for ⁶⁷Zn, in mb (Pyykkö, Mol. Phys. 116, 1328, 2018), the last good to 8%. The cores are frozen, so their polarisation is left out. The atoms described are any H, any hydroxyl's O, the nearest metal to any H on metal and, where electrons are trapped, the nearby metal or pair of metals whose spheres gain most s electrons in r²SCAN. Beside an H, those must also match the metals that hold the electrons in our DFT code. If that leaves no O or no metal, the most changed one is added, which is that within 4 Å whose 1s level the defect moves most, up or down. In, Ga and Zn count as bonded to O within 2.65, 2.35 and 2.5 Å, and to H within 2.45, 2.2 and 2.25, and H to O within 1.3.", "film's_making": "The film is modelled by 7 cubic, periodic and stoichiometric cells of 156 atoms, with no surface and no hydrogen of their own. A learned potential cooled each from a melt, at 30 K/ps from 1,900 to 700 K, at no pressure. Most compositions were cooled more slowly, but those like this one then tend to crystallise. 1 more of this film's cells was dropped for beginning to crystallise. r²SCAN relaxed the cells to zero pressure, though a cube keeps a shear stress of about 1 GPa, and aged them: it put a vacancy (neutral, and +2) or a proton at each O, or a hydride beside each metal atom, relaxed, undid that and relaxed again, and kept any form that was over 0.04 eV lower with no O–O or metal–metal bond. A wider search can still find lower ones. A sputtered or ALD film isn't made so, and its structure may differ.", "known_errors": "Against PySCF's r²SCAN with all electrons in 11 small molecules, the gradients at In, Ga and Zn were on average 10 to 12% too small with the usual potentials, and 2 to 4% with semicore ones, which free the next s and p shells. With either they were about 4% too small at O, and 3% too large at H. In four cells of amorphous InGaZnO₄, semicore potentials raised In's by 10%, Ga's by 9% and Zn's by 4%. No value here is corrected for that. In five defects' cells with the usual potentials, a cutoff of 600 eV or four k-points moved an element's in r²SCAN by under 1% on average. No larger cell was tried, and no second code has repeated a film.", "lab_check": "Against seven measured couplings of Zn, Ga and O in crystalline oxides and hydroxides, r²SCAN's median miss was 20%, which misses our bar of 15%, LAK's 20% and HSE06's 18%. r²SCAN's were 20 to 26% too small at three Ga, 43% at the one Zn, and up to 17% too large at three O. With semicore potentials, which we tried afterwards, its median miss was 18%. We found none at In or H, or in a film.", "series": "Quadrupole couplings: oxygen vacancies in amorphous Ga–Zn oxide (Ga:Zn = 1:2)", "cell": {"name": "cell 5, site 113", "atoms_with_no_defect": "Ga24 Zn48 O84", "side_Å": 12.67, "film's_density_g/cm³": 5.14}, "charge": "0", "metals_about_the_vacant_site_in_the_perfect_film": "GaZn2", "atoms_within_4_Å_of_the_defect_or_described_below,_by_their_numbers_in_this_cell,_xyz_in_Å": "the vacant site: 0.00 0.00 0.00; Ga 22: -0.24 -0.73 -1.29; Zn 44: 1.40 0.65 -0.08; Zn 32: -0.90 1.13 1.30; O 80: 0.61 2.26 0.76; O 113: -1.75 -1.94 -0.87; O 105: 0.60 -2.38 1.26; O 128: 2.37 -0.15 1.59; O 92: -1.36 0.27 -2.51; O 107: -2.83 0.78 -0.03; O 133: -0.22 -0.02 2.94; Ga 14: 1.19 -1.22 2.52; O 153: 0.74 -1.93 -2.39; O 98: 2.98 -0.01 -1.12; Zn 56: -1.12 -3.05 0.71; Ga 20: -3.22 -0.78 -0.98; O 91: 0.95 2.63 -2.08; Zn 65: -0.77 2.10 -2.85; Zn 64: 3.39 -1.34 0.29; Zn 49: 2.34 -0.75 -2.84; O 131: -2.26 2.29 2.10; Zn 37: 0.19 3.85 -0.78", "nuclei": [{"nucleus": "¹⁷O of atom 107", "is": "the most changed O within 4 Å", "neighbours_(and_how_many_O_each_metal_has)": "Ga at 1.87 Å (4 O), Ga at 1.91 Å (4 O), Ga at 2.01 Å (5 O), Zn at 2.37 Å (4 O)", "from_the_defect_Å": 2.94, "in_the_perfect_film": "Ga at 1.84 Å (4 O), Ga at 1.88 Å (4 O), Ga at 1.96 Å (5 O)", "moved_from_there_Å": 0.27, "in_the_perfect_film_in_r²SCAN": {"C_Q_MHz": 4.24, "η": 0.5}, "C_Q_MHz": {"r²SCAN": 2.49, "LAK": 2.34, "HSE06": 2.63}, "η": {"r²SCAN": 0.54, "LAK": 0.54, "HSE06": 0.54}}, {"nucleus": "⁷¹Ga of atom 22", "is": "a metal with a share of the trapped electrons", "neighbours": "O at 1.90, 1.93 and 1.98 Å; nearest metal Zn at 2.46 Å", "from_the_defect_Å": 1.5, "in_the_perfect_film": "O at 1.77, 1.83, 1.86 and 1.91 Å; nearest metal Ga at 2.93 Å", "moved_from_there_Å": 0.32, "s_electrons_gained_in_r²SCAN": 0.12, "in_the_perfect_film_in_r²SCAN": {"C_Q_MHz": -21.1, "η": 0.85}, "C_Q_MHz": {"r²SCAN": -24.6, "LAK": -26.1, "HSE06": -26.1}, "η": {"r²SCAN": 0.71, "LAK": 0.68, "HSE06": 0.7}}, {"nucleus": "⁶⁷Zn of atom 44", "is": "a metal with a share of the trapped electrons", "neighbours": "O at 1.98, 2.01 and 2.09 Å; nearest metal Ga at 2.46 Å", "from_the_defect_Å": 1.54, "in_the_perfect_film": "O at 1.93, 1.95, 1.96 and 2.09 Å; nearest metal Zn at 2.80 Å", "moved_from_there_Å": 0.43, "s_electrons_gained_in_r²SCAN": 0.05, "in_the_perfect_film_in_r²SCAN": {"C_Q_MHz": -23.3, "η": 0.47}, "C_Q_MHz": {"r²SCAN": 20.4, "LAK": 21.0, "HSE06": 21.3}, "η": {"r²SCAN": 0.66, "LAK": 0.58, "HSE06": 0.59}}], "other_atoms_within_4_Å": {"columns": "the atom (and its neighbours), its distance from the defect in Å, C_Q in MHz in the perfect film in r²SCAN, the same here in r²SCAN, LAK and HSE06, and η here in r²SCAN", "rows": ["Zn 32 (4 O) 1.94 -28.2 -18.6 -18.8 -19.1 0.97", "O 80 (GaZn3) 2.46 -2.06 -2.98 -2.74 -3.12 0.64", "O 113 (Ga2Zn2) 2.75 2.46 2.79 2.62 2.88 0.49", "O 105 (GaZn2) 2.76 4.44 3.89 3.66 4.09 0.91", "O 128 (GaZn3) 2.86 -2.69 -2.07 -1.99 -2.17 0.79", "O 92 (Ga2Zn) 2.86 4.77 4.38 4.14 4.48 0.41", "O 133 (GaZn3) 2.95 1.88 -1.31 -1.24 -1.41 0.31", "Ga 14 (4 O) 3.04 -10.6 -8.1 -8.1 -8.5 0.81", "O 153 (GaZn2) 3.16 4.09 3.17 2.92 3.31 0.92", "O 98 (Zn4) 3.19 -1.28 0.47 0.47 0.49 0.29", "Zn 56 (4 O) 3.33 18.6 14.1 14.3 14.3 0.23", "Ga 20 (4 O) 3.46 -7.1 -7.2 -7.2 -7.4 0.72", "O 91 (GaZn2) 3.48 4.20 4.47 4.22 4.63 0.91", "Zn 65 (4 O) 3.63 19.3 25.4 25.8 26.0 0.23", "Zn 64 (4 O) 3.66 20.8 21.6 22.1 21.9 0.35", "Zn 49 (4 O) 3.76 17.2 14.1 14.4 14.4 0.61", "O 131 (Ga2Zn) 3.84 4.99 4.52 4.18 4.71 0.53", "Zn 37 (5 O) 3.93 34.1 28.0 28.6 28.3 0.87"]}, "run_times": ["r²SCAN ground state, with core levels and field gradients, in VASP, 2 runs (155 to 156 atoms): 507 to 606 s each on 16 vCPUs (AMD EPYC, Intel Xeon).", "LAK ground state, with core levels and field gradients, in VASP (155 atoms): 579 s on 16 vCPUs (AMD EPYC).", "HSE06 ground state, with core levels and field gradients, in VASP (155 atoms): 3,326 s on 16 vCPUs (AMD EPYC)."]}